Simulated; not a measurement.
{"material": "amorphous Si₆₅B₂₆Al₉ oxide", "family": "silicate glasses and oxynitrides", "design": {"base": "Si", "second": "B", "second_percent": 26, "third": "Al", "third_percent": 9, "fourth": null, "fourth_percent": 0, "nitrogen": 0}, "nominal_atomic_percent": {"Al": 3.19, "B": 9.2, "O": 64.6, "Si": 23.01}, "method": "The learned potential PET-MAD-S 1.6 cooled 6 melts of about 99 atoms (starting temperature 4300 to 4500 K) at 120 K/ps, with its pressure corrected to DFT's, to 45% of their starting temperature, and then to 300 K in a few ps. r²SCAN+rVV10 then relaxed each glass's atoms and volume at 0 K. Springs kept the hot anions from pairing. So fast a quench leaves more disorder than a real glass has, and the composition may really crystallise or unmix. VASP then calculated the cells in r²SCAN+rVV10 at one k-point, without spin. A cell counts as relaxed if no force is over 0.15 eV/Å. A learned potential proposes how the ions follow a strain or a field, and directions in which it slides are pinned. That can leave one cell's modulus a fifth too high. The moduli are Voigt's averages, an upper bound. Neighbours are counted within 1.32 times the cation's usual distance to its three nearest anions, and their means are over the cations. The mean bond length averages each kind of bond's median. The formation energy is from the elements' crystals and molecules, whose runs had their own cutoff and k-meshes, with no correction. The electrons' responses are plain r²SCAN's. The spectrum is of independent electrons on a finer mesh, with the empty bands raised by HSE06's shift. Tauc's line is fitted where α is 30,000 to 200,000 per cm, and no gap is given where it ends well below the cells' lowest transitions. The index is at 633 nm, from ε∞ in a finite field, with that spectrum's dispersion.", "check_against_measurements": {"summary": "Against measurements on dense films and bulk glasses of oxides and oxynitrides, this method's mean error, and its root-mean-square error in a change, were: density 1% low and 5% (45 cases); Young's modulus 18% low and 21% (29 cases); index 1% high and 3% (34 cases); dielectric constant κ 3% low and 37% (76 cases); Tauc gap 13% low and 23% (31 cases, and 1 with no value). Over amorphous materials of all sorts, they were 1% high and 2% for 50 bond lengths, and 1% high and 13% for 53 coordination numbers. No formation energy or thermal conductivity was compared.", "properties": {"density": {"bar": "met", "least_change_taken_as_resolved": "12%"}, "Young's modulus": {"bar": "missed, with an error in a change of 21% (23% among films), against a bar of 11% and 64% for predicting no change", "least_change_taken_as_resolved": "26%"}, "refractive index": {"bar": "missed, with an error in a change of 4.1% among films, against a bar of 3.5% and 19% for predicting no change", "least_change_taken_as_resolved": "7%"}, "dielectric constant κ": {"bar": "missed, with an error in a change of 37% (45% among films), against a bar of 15% and 90% for predicting no change", "least_change_taken_as_resolved": "57%"}, "Tauc gap": {"bar": "missed, with an error in a change of 23%, against a bar of 9% and 39% for predicting no change", "least_change_taken_as_resolved": "26%"}, "mean bond length": {"bar": "missed, with an error in a change of 2.7% among films, against a bar of 2% and 22% for predicting no change", "least_change_taken_as_resolved": "4%"}, "mean coordination number": {"bar": "missed, with an error in a change of 13% (15% among films), against a bar of 10% and 69% for predicting no change", "least_change_taken_as_resolved": "17%"}}}, "density_g_per_cm3": {"mean": 2.133, "standard_error": 0.036, "cells": 5}, "youngs_modulus_gpa": {"mean": 56.355, "standard_error": 3.693, "cells": 5}, "refractive_index": {"mean": 1.461, "standard_error": 0.012, "cells": 3}, "static_dielectric_constant": {"mean": 3.804, "standard_error": 0.16, "cells": 3}, "tauc_gap_ev": {"mean": 7.664, "standard_error": 0.069, "cells": 3}, "mean_coordination": {"mean": 3.744, "standard_error": 0.015, "cells": 5}, "mean_bond_length_angstrom": {"mean": 1.58, "standard_error": 0.001, "cells": 5}, "formation_energy_ev_per_atom": {"mean": -2.859, "standard_error": 0.008, "cells": 5}, "reuss_lower_bound_on_youngs_modulus_gpa": 46.246, "neighbours": {"Al": {"O": {"number": 4.062, "median_distance_angstrom": 1.742}}, "B": {"O": {"number": 2.957, "median_distance_angstrom": 1.368}}, "O": {"Al": {"number": 0.202, "median_distance_angstrom": 1.742}, "B": {"number": 0.424, "median_distance_angstrom": 1.368}, "Si": {"number": 1.427, "median_distance_angstrom": 1.619}}, "Si": {"O": {"number": 4.018, "median_distance_angstrom": 1.619}}}, "spectrum": {"note": "Near and below the gap it includes the defect states that so fast a quench leaves.", "photon_energy_ev": [6.7, 7.2, 7.7, 8.2, 8.7, 9.2, 9.7, 10.2, 10.7], "epsilon_2": [0.001, 0.009, 0.035, 0.096, 0.213, 0.436, 0.851, 1.208, 1.442]}, "notes_on_the_results": {"remarks": ["Cell 3 gave no relaxation. The relaxation stalled.", "HSE06's highest filled and lowest empty levels at Γ, which may be a defect's, lie 6.46, 6.61, 6.12 eV apart in the cells. It puts the six levels on each side of the gap 1.15 eV further apart, on average, than r²SCAN does.", "Tauc's line is fitted to the cells' mean r²SCAN spectrum of independent electrons, raised by that much, where α is 30,000 to 200,000 cm⁻¹. α first reaches 10,000 cm⁻¹ at 7.75 eV and 100,000 cm⁻¹ at 9.15 eV.", "The cells' own indices are 1.441, 1.460, 1.484, and those cells' mean density is 2.123 g/cm³."]}, "run_times": ["melt and quench on the learned potential PET-MAD-S 1.6, 3 runs (96 to 99 atoms): 4,302 to 4,631 s each on 4 vCPUs (AMD EPYC).", "r²SCAN+rVV10 relaxation in VASP, 6 runs (96 to 104 atoms): 193 to 416 s each on 16 vCPUs (AMD EPYC, Intel Xeon).", "r²SCAN response to a field in VASP, 3 runs (96 to 99 atoms): 882 to 1,678 s each on 16 vCPUs (AMD EPYC, Intel Xeon).", "r²SCAN response to a field in VASP (again, by damped steps, as the Born charges had missed their sum rule), 2 runs (99 atoms): 2,068 to 2,974 s each on 16 vCPUs (AMD EPYC).", "r²SCAN+rVV10 force constants in VASP, 3 runs (96 to 99 atoms): 407 to 642 s each on 16 vCPUs (AMD EPYC, Intel Xeon).", "r²SCAN+rVV10 elastic constants in VASP, 5 runs (96 to 104 atoms): 590 to 796 s each on 16 vCPUs (AMD EPYC, Intel Xeon).", "HSE06 levels in VASP, 3 runs (96 to 99 atoms): 115 to 155 s each on 16 vCPUs (AMD EPYC, Intel Xeon).", "r²SCAN optical spectrum in VASP, 3 runs (96 to 99 atoms): 369 to 437 s each on 16 vCPUs (Intel Xeon).", "melt and quench on the learned potential PET-MAD-S 1.6 (with VASP's single points, to correct its pressure), 3 runs (99 to 104 atoms): 7,311 to 9,169 s each on 4 vCPUs (AMD EPYC)."]}